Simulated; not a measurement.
{"formula": "Y2Zn3Si", "space_group": "Pmc2_1", "property": "Bader charges", "method": {"name": "r²SCAN, with Bader's analysis of the density", "program": "our DFT code", "known_error": "In our tests on over 100 crystals, our DFT code's and VASP's mean charges of an element differed by 0.01 e in the median, and by about 0.3 e at most, in perchlorates, where our DFT code's match a calculation with all the electrons."}, "notes": ["Sites are numbered by element in the order of the structure's list, and are given only where an element's atoms differ by 0.05 e or more.", "A Bader charge is not an oxidation state: in a salt it's usually smaller, and in an alloy it also counts how the atoms share the space.", "Our own script averages the atoms' charges, and gives any maximum of the density on a bond between two like atoms of a non-metal or metalloid to those atoms.", "Electrons between the atoms, as in an electride, count as an atom's unless the density has a maximum there."], "values": {"mean_charges_e": {"Y": 1.63, "Zn": -0.65, "Si": -1.31}, "charges_of_unlike_sites_e": {"Zn1": -0.57, "Zn2": -0.81, "Zn3": -0.57}, "mean_basin_volumes_Å3": {"Y": 16.1, "Zn": 19.8, "Si": 25.5}}, "structure": {"cell": {"a": 4.305, "b": 7.457, "c": 7.287}, "sites": [["Y", "2a", 0, 0.0093, 0], ["Y", "2b", 0.5, 0.4905, 0.0009], ["Zn", "2a", 0, 0.335, 0.2949], ["Zn", "2a", 0, 0.3331, 0.7146], ["Zn", "2b", 0.5, 0.1671, 0.7537], ["Si", "2b", 0.5, 0.1656, 0.2397]], "relaxed_in": "r²SCAN", "starting_structure": "a calculated one, made by putting other elements into a structure from the Materials Project or the Crystallography Open Database and relaxing it with the learned potential PET-OMat"}, "ground_state": {"method": "r²SCAN", "program": "our DFT code", "energy_above_hull_meV_per_atom": 14, "magnetic_order": "none"}, "run_times": {"this_property": ["Our DFT code, r²SCAN single point with Bader charges (12 atoms, 400 k-points): 17 s on 16 vCPUs (AMD EPYC)."]}}